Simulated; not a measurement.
{"formula": "GeO2", "space_group": "P3_121", "property": "elastic stiffness", "method": {"name": "r²SCAN, from the stresses under strains of about 1% with the atoms relaxed, at 0 K", "program": "dft", "known_error": "In our tests of r²SCAN on semiconductors and insulators without moments, the bulk modulus was typically 6% from the measured one (167 crystals), and the shear modulus 4%, mostly too high (57)."}, "notes": ["The constants are the independent ones, in Voigt's notation, with x along a and y in the plane of a and b.", "The first three moduli are a polycrystal's, as Hill's means of Reuss's and Voigt's bounds, and they give the sound speeds and the Debye temperature. The hydrostatic bulk modulus is a single crystal's, in the limit of zero pressure. The minimum conductivity is Cahill's estimate of what vibrations alone would carry in the same solid fully disordered, at high temperature, and isn't the crystal's.", "An elastically stable crystal can still have unstable vibrations.", "The remaining notes are on the crystal's structure and ground state.", "A real form can lie above another if it is made at high pressure or temperature. DFT can also misrank two forms, as r²SCAN puts rutile above anatase, and hcp Co above bcc.", "The gap in r²SCAN is typically 20 to 30% too narrow, by our tests."], "values": {"bulk_modulus_GPa": 41.5, "shear_modulus_GPa": 27.4, "young_modulus_GPa": 67.3, "poisson_ratio": 0.23, "elastically_stable": true, "elastic_constants_GPa": {"C11": 62.7, "C12": 23.6, "C13": 25.3, "C33": 112, "C44": 34.6, "C14": -0.2}, "density_g_per_cm3": 4.26, "hydrostatic_bulk_modulus_GPa": 40.1, "bulk_modulus_bounds_GPa": [40.1, 42.8], "shear_modulus_bounds_GPa": [26.2, 28.6], "universal_anisotropy_index": 0.53, "bulk_over_shear_modulus": 1.51, "young_moduli_along_x_y_z_GPa": [51.4, 51.4, 96.8], "linear_compressibilities_along_x_y_z_per_TPa": [10.3, 10.3, 4.27], "longitudinal_sound_speed_km_per_s": 4.28, "transverse_sound_speed_km_per_s": 2.54, "mean_sound_speed_km_per_s": 2.81, "debye_temperature_K": 350, "minimum_lattice_thermal_conductivity_W_per_m_K": 0.91}, "measured": ["The measured bulk modulus is 39.2 GPa, by x-ray diffraction under pressure, on a single crystal (Glinnemann et al., Zeitschrift für Kristallographie, 1992).", "The measured elastic constants are C₁₁ = 68.1 GPa, C₁₂ = 25.1 GPa and C₆₆ = 21.5 GPa, at constant electric field, at room temperature, on a flux-grown single crystal (quoted by Armand et al., Crystals, 2014).", "The measured elastic constants are C₃₃ = 118.8 GPa and C₄₄ = 38.6 GPa, at room temperature, on a flux-grown single crystal (quoted by Armand et al., Crystals, 2014).", "The measured elastic constant C₁₃ is 32 GPa, at room temperature, on a hydrothermally grown crystal (quoted by Armand et al., Crystals, 2014).", "Crystals usually soften as they warm, so a modulus that is measured at room temperature tends to lie below the true one at 0 K.", "Measured: C11 64 GPa (single crystal, Brillouin scattering).", "Measured: C12 22 GPa (single crystal, Brillouin scattering).", "Measured: C13 32 GPa (single crystal, Brillouin scattering).", "Measured: C44 37 GPa (single crystal, Brillouin scattering).", "Measured on GeO2 (amorphous): Debye temperature 309 K (low-temperature limit).", "Measured on GeO2 (tetragonal, P42/mnm): Debye temperature 870 K.", "Measured on GeO2 (amorphous): Debye temperature 307 K (from elastic constants, sound velocities).", "Measured on GeO2 (amorphous): Poisson's ratio 0.209 (298 K).", "Measured on GeO2 (amorphous): Poisson's ratio 0.192.", "Measured on GeO2 (amorphous): Poisson's ratio 0.21.", "Measured on GeO2 (amorphous): Young's modulus 43.1 GPa.", "Measured on GeO2 (amorphous, glass): Young's modulus 43.3 GPa.", "Measured: bulk modulus 35 GPa (quartz).", "Measured: density 4.228 g/cm³ (α-quartz type, 298 K).", "Measured: density 4.23 g/cm³ (hexagonal, 298 K).", "Measured: longitudinal speed of sound 4.1 km/s (α-quartz, polycrystal).", "Measured on GeO2 (amorphous, vitreous): shear modulus 18.9 GPa (77 K).", "Measured on GeO2 (amorphous, vitreous): shear modulus 18.1 GPa (298 K).", "Measured: transverse speed of sound 2.55 km/s (α-quartz, polycrystal)."], "structure": {"cell": {"a": 4.988, "c": 5.675}, "sites": [["Ge", "3a", 0.451, 0, "1/3"], ["O", "6c", 0.093, 0.6968, 0.4232]], "relaxed_in": "r²SCAN", "starting_structure": "a measured one from the Crystallography Open Database"}, "ground_state": {"method": "r²SCAN", "program": "dft", "energy_above_hull_meV_per_atom": 58, "magnetic_order": "none"}, "notes_on_the_results": {"notes": ["The remaining notes are on the crystal's structure and ground state.", "The crystal lies 58 meV per atom above another structure of this formula, one from the Materials Project in space group P4_2/mnm."]}, "run_times": {"this_property": ["r²SCAN relaxation in a fixed cell for the elastic constants, 4 runs (9 atoms, 144 k-points): from 11 s to 16 s (both of those: 6 steps) on 16 vCPUs, summing to 53 s.", "r²SCAN relaxation in a fixed cell for the elastic constants (9 atoms, 144 k-points, 1 step): 6 s on 4 vCPUs (AMD EPYC).", "Together these used 15 vCPU-minutes."]}}